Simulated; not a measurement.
{"formula": "SrOs2P2", "space_group": "I4/mmm", "property": "phonon spectrum", "method": {"name": "harmonic phonons by finite displacements in r²SCAN", "program": "The DFT code for the forces and phonopy 4.13 for the interpolation, with our own scripts for the force constants and sums", "known_error": "In our tests on crystals that r²SCAN makes metals without moments, the entropy at 298 K was typically 2% from the measured one and at worst 13% too low (13 crystals), the highest optical frequency at Γ, without any longitudinal shift, typically 4% and at worst 14% (14), and the zone's boundary wasn't tested."}, "notes": ["The force constants are from frozen waves at 10 distinct wavevectors, on a superlattice that is at least 11 Å across.", "The electrons are smeared by 0.15 eV, which weakens any anomaly that comes from the Fermi surface.", "The sums over the modes are given whether or not the crystal survives to each temperature, and leave out anharmonicity, thermal expansion and the electrons' part.", "The k-points can move a metal's low modes far: in our tests a denser mesh raised one by half in one metal, and made a large imaginary one real in another.", "An instability that the Fermi surface causes between the calculated wavevectors could be missed, as could a weak one to a uniform strain.", "The Debye temperature is that of a Debye spectrum with the same mean frequency, and can lie far from the usual one, which rests on the sound waves.", "The dispersion's lines are in the reciprocal axes of the conventional cell, and run from Γ up to the wave that doubles the primitive cell. A point with * is interpolated, which is least sure for the lowest branches, and can make a real mode imaginary.", "Wavevectors q are in the reciprocal axes of the conventional cell.", "The values leave out spin–orbit coupling."], "structure": {"cell": {"a": 4.055, "c": 11.374}, "sites": [["Sr", "2a", 0, 0, 0], ["Os", "4d", 0, 0.5, 0.25], ["P", "4e", 0, 0, 0.3503]], "relaxed_in": "r²SCAN", "starting_structure": "a calculated one from the Materials Project"}, "values": {"has_imaginary_modes": false, "highest_frequency_cm-1": 411, "optical_frequencies_at_gamma_cm-1": [84, 84, 124, 131, 162, 162, 333, 345, 345, 368, 368, 407], "frequencies_at_zone_boundary_cm-1": {"q = (0, 0, 1)": [32, 32, 66, 79, 79, 121, 130, 162, 162, 333, 333, 370, 370, 371, 375], "q = (1/2, 1/2, 0)": [47, 55, 108, 110, 112, 136, 137, 178, 182, 329, 350, 353, 360, 409, 411], "q = (1/2, 0, 1/2)": [71, 75, 77, 113, 116, 128, 129, 173, 174, 331, 355, 356, 358, 392, 398]}, "dispersion_cm-1": {"(ζ, 0, 0)": {"ζ = 0": [0, 0, 0, 84, 84, 124, 131, 162, 162, 333, 345, 345, 368, 368, 407], "ζ = 1/4*": [41, 64, 90, 92, 97, 120, 128, 154, 177, 333, 350, 351, 364, 379, 403], "ζ = 1/2": [73, 74, 77, 115, 115, 128, 129, 173, 175, 332, 355, 356, 358, 393, 397], "ζ = 3/4*": [59, 77, 78, 83, 100, 115, 132, 153, 178, 332, 339, 362, 366, 383, 384], "ζ = 1": [32, 32, 66, 79, 79, 121, 130, 162, 162, 333, 333, 370, 370, 371, 375]}, "(ζ, ζ, 0)": {"ζ = 0": [0, 0, 0, 84, 84, 124, 131, 162, 162, 333, 345, 345, 368, 368, 407], "ζ = 1/8*": [28, 41, 75, 86, 95, 121, 123, 164, 166, 332, 347, 349, 369, 371, 405], "ζ = 1/4": [45, 67, 89, 100, 116, 118, 140, 162, 173, 332, 350, 352, 366, 383, 407], "ζ = 3/8*": [52, 54, 105, 107, 113, 129, 147, 172, 177, 330, 352, 356, 356, 402, 410], "ζ = 1/2": [47, 55, 108, 110, 112, 136, 137, 178, 182, 329, 350, 353, 360, 409, 411]}, "(0, 0, ζ)": {"ζ = 0": [0, 0, 0, 84, 84, 124, 131, 162, 162, 333, 345, 345, 368, 368, 407], "ζ = 1/4*": [12, 12, 23, 83, 83, 124, 131, 162, 162, 336, 343, 343, 369, 369, 404], "ζ = 1/2": [23, 23, 43, 81, 81, 123, 130, 162, 162, 339, 339, 346, 370, 370, 398], "ζ = 3/4*": [30, 30, 59, 80, 80, 122, 130, 162, 162, 335, 335, 358, 370, 370, 387], "ζ = 1": [32, 32, 66, 79, 79, 121, 130, 162, 162, 333, 333, 370, 370, 371, 375]}}, "density_of_states": {"bin_width_cm-1": 25, "percent_of_modes": [0, 3, 9, 10, 16, 8, 8, 5, 0, 0, 0, 0, 0, 11, 16, 8, 5]}, "mean_frequency_cm-1": 213, "mean_frequency_by_element_cm-1": {"Sr": 101, "Os": 139, "P": 343}, "debye_temperature_of_the_mean_frequency_K": 409, "widest_gap_cm-1": 144, "branch_groups": [{"branches": 9, "range_cm-1": [0, 183], "kinetic_energy_percent": {"Os": 61, "Sr": 33}}, {"branches": 6, "range_cm-1": [327, 411], "kinetic_energy_percent": {"P": 91}}], "zero_point_energy_meV_per_atom": 39.6, "vibrational_free_energy_meV_per_atom": {"50 K": 39, "100 K": 35, "200 K": 17, "298 K": -10, "600 K": -136, "1000 K": -361}, "vibrational_entropy_J_per_K_mol_atoms": {"50 K": 3.9, "100 K": 11.0, "200 K": 22.6, "298 K": 31.1, "600 K": 47.5, "1000 K": 60.0}, "isochoric_heat_capacity_J_per_K_mol_atoms": {"50 K": 7.1, "100 K": 13.4, "200 K": 19.9, "298 K": 22.3, "600 K": 24.2, "1000 K": 24.7}, "isochoric_specific_heat_at_298_K_J_per_g_K": 0.211, "mean_on_site_force_constant_N_per_m": {"Sr": 55, "Os": 290, "P": 225}, "rms_displacement_along_one_axis_at_298_K_Å": {"Sr": 0.098, "Os": 0.073, "P": 0.078}, "rms_displacement_along_one_axis_at_0_K_Å": {"Sr": 0.045, "Os": 0.03, "P": 0.044}, "rms_displacement_by_axis_at_298_K_Å": {"Sr": {"c": 0.089, "perpendicular to c": 0.103}, "Os": {"c": 0.099, "perpendicular to c": 0.056}, "P": {"c": 0.085, "perpendicular to c": 0.074}}}, "ground_state": {"method": "r²SCAN", "program": "dft", "energy_above_hull_meV_per_atom": 0, "magnetic_order": "none"}, "notes_on_the_results": {"notes": ["The zone's boundary is listed only where a wave doubles the cell. The softest mode there has 86% of its kinetic energy on Os and 14% on P, and moves the atoms mostly perpendicular to c."]}, "run_times": {"this_property": ["r²SCAN single point (5 atoms, 1,152 k-points): 13 s on 4 vCPUs (Intel Xeon).", "r²SCAN single point, 35 runs: from 15 s (5 atoms, 1,152 k-points) to 1.8 min (20 atoms, 288 k-points) on 16 vCPUs (Intel Xeon), summing to 32 min.", "phonopy, phonon spectrum and thermal properties from given force constants (5 atoms): 1 s on 4 vCPUs (AMD EPYC).", "phonopy, phonon density of states from given force constants (5 atoms): 1 s on 4 vCPUs (AMD EPYC).", "phonopy, phonon dispersion from given force constants (5 atoms): 1 s on 4 vCPUs (AMD EPYC).", "Together these used 8.5 vCPU-hours."]}}